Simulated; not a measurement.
{"formula": "Co2Ni3Ir", "space_group": "Cmmm", "property": "plasma frequency and Fermi velocity", "method": {"name": "r²SCAN", "program": "The DFT code and BoltzTraP2 26.3.1", "known_error": "In our tests on 28 metals, its plasma frequencies missed the measured ones by 13% in the median and were mostly too high, most of all in the magnets Fe and FeSn, at 1.7 and 2.6 times the measured."}, "notes": ["BoltzTraP2 interpolated the bands from 1260 irreducible k-points. The sums over the Fermi surface are at 300 K, without spin–orbit coupling. The plasma frequency is Drude's, unscreened. All electrons are taken to have one mean free path λ, which isn't calculated. Correlations that make electrons heavier are left out.", "These are the figures of the magnetic order that is given, and can change much with that order.", "The remaining notes are on the crystal's structure and ground state.", "r²SCAN puts the magnetic metals Cr, Fe and Co too low in energy beside many of their compounds, so one that has been made can seem unstable, most of all where that element is among its competing phases.", "The magnetic orders were compared without spin–orbit coupling, which is strong on Ir, and can change which is lowest.", "r²SCAN can give a metal moments that are too large, or that the real one lacks, and can choose the wrong order."], "values": {"plasma_frequency_eV": 5.1, "rms_fermi_velocity_1e5_m_per_s": 4.42, "resistivity_times_mean_free_path_1e-16_ohm_m2": 10.2, "lowest_plasma_frequency_eV": 4.89, "highest_plasma_frequency_eV": 5.44, "resistivity_times_mean_free_path_along_best_axis_1e-16_ohm_m2": 9.41, "resistivity_times_mean_free_path_along_worst_axis_1e-16_ohm_m2": 12.2, "spin_polarisation_of_current_percent": 47}, "structure": {"cell": {"a": 3.577, "b": 10.409, "c": 3.678}, "sites": [["Co", "4i", 0, 0.3299, 0], ["Ni", "2c", 0.5, 0, 0.5], ["Ni", "4j", 0, 0.1695, 0.5], ["Ir", "2a", 0, 0, 0]], "relaxed_in": "r²SCAN", "starting_structure": "a calculated one from the Alexandria database"}, "ground_state": {"method": "r²SCAN", "program": "dft", "energy_above_hull_meV_per_atom": 15, "magnetic_order": "ferromagnetic"}, "notes_on_the_results": {"notes": ["The plasma frequency is 5.44 eV along a, 4.96 along c and 4.89 along b, with a root mean square of 5.10.", "The resistivity times λ is 9.41 × 10⁻¹⁶ Ω m² along c, 9.47 along a and 12.2 along b, with a harmonic mean of 10.2.", "The mean plasma frequency is 4.37 eV for the majority spin and 2.64 eV for the minority spin, which add in squares. In these sums the two spins have 0.19 and 0.39 states per eV and atom, with root-mean-square velocities of 6.57 and 2.80 × 10⁵ m/s. With one relaxation time, the current's spin polarisation is 47%, in favour of the majority spin."]}, "run_times": {"this_property": ["r²SCAN single point with band energies, 7 runs (6 atoms, 1,344 k-points, spin-polarised): from 9 s (bands at 192 k-points) to 12 s (bands at 420 k-points) on 16 vCPUs (AMD EPYC), summing to 70 s.", "BoltzTraP2, band interpolation and Boltzmann transport, 3 runs (6 atoms): from 37 s (15 bands, 192 irreducible k-points) to 47 s (16 bands, 1,260 irreducible k-points) on 4 vCPUs (Intel Xeon), summing to 2.0 min.", "Together these used 27 vCPU-minutes."]}}